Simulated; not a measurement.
{"formula": "ZnTiF6", "space_group": "R-3", "property": "doping limits", "method": {"name": "r²SCAN supercells of the charged native defects, at one k-point, corrected for their size, and set against HSE06's band edges", "program": "VASP 6.6.1, with our DFT code for the band edges and the permittivity, and pydefect 0.10.1 for the correction", "known_error": "Where two crystals' limits differed by 0.75 eV or more, the one with the lower value had reached the higher measured carrier density in 26 of 26 p-type pairs, mostly against three oxides, and 36 of 47 n-type ones, and in wide gaps the limits can be too hopeful by 0.7 eV or more."}, "notes": ["The limits are from vacancies of Zn, Ti and F; the vacancy of a whole TiF₆ ion; interstitial Zn, Ti and F; the antisites F on Zn, F on Ti, Zn on F, Ti on F, Ti on Zn and Zn on Ti. Net charges are in brackets, with any spin. With its electrons paired, each is taken at its usual charges, or, if it has none, at growing charges of both signs, up to one that is too great for it, and beyond 4 only as far as its ions' full charges lead. Unpaired electrons are tried where one of those states has a level for them. A listed state needn't be the defect's stable one anywhere in the gap, and at a high charge may include carriers that the host traps beside it. No molecular ion was calculated as an interstitial. The supercell has 64 atoms, and its images lie 10.3 Å apart. There, at one mean-value k-point, away from Γ, VASP relaxed 63 defect structures with PBEsol, and then, with r²SCAN, each defect's best at each charge that it held. A relaxation stops, often at its first step in the second functional, once it is predicted to gain under 4 meV more in the first or 8 meV in the second, and that gain is counted. One that runs out of steps may have up to 50 meV left. The size correction (after Kumagai and Oba) uses a static permittivity of 8.3 to 9.2 by axis.", "A limit is the Fermi level at which the first of these native defects costs nothing, and says nothing of whether a dopant dissolves or is shallow. The growth may be as rich in F as the element is at 0 K, and isn't limited by the hot gas.", "Aligned by the mean electrostatic potential, HSE06's valence-band top lies 1.31 eV below r²SCAN's, and its conduction-band bottom 0.67 eV above r²SCAN's, whose gap is 4.56 eV with the supercell's settings. HSE06 can make a gap this wide too narrow, and both limits too hopeful. In our tests the limits were up to 0.7 eV too hopeful in main-group oxides and nitrides, and the gaps fell shortest in salts, while those of titanates and a tantalate were about right. The chemical potentials are bounded by the crystal's competing phases, calculated in our DFT code with r²SCAN at 0 K. Any lower form of its own formula is ignored.", "The remaining notes are on the crystal's structure and ground state.", "The gap of a halide in r²SCAN is typically 25 to 35% too narrow, by our tests."], "caution": "Some of these results are doubtful; see the notes after them.", "structure": {"cell": {"a": 5.147, "c": 13.513}, "sites": [["Zn", "3a", 0, 0, 0], ["Ti", "3b", 0, 0, 0.5], ["F", "18f", 0.0135, 0.4004, 0.2468]], "relaxed_in": "r²SCAN", "starting_structure": "a calculated one from the Materials Project"}, "values": {"host_band_gap_eV": 6.54, "p_type_limit_above_valence_band_eV": 0.99, "n_type_limit_below_conduction_band_eV": null, "growth_for_these_limits": "the best for each doping", "are_only_lower_bounds": true}, "ground_state": {"method": "r²SCAN", "program": "our DFT code", "energy_above_hull_meV_per_atom": 0, "magnetic_order": "none"}, "notes_on_the_results": {"notes": ["p-type limit: 0.99 eV, counted from the valence-band top into the gap. With the Fermi level there, Ti on Zn (2+) costs nothing. This is in the growth that favours p-type doping most, with chemical potentials, counted from the elements at 0 K, of −7.77 eV for Zn, −18.50 eV for Ti and 0.00 eV for F, in equilibrium with F₂ and solid ZnF₂ from the Materials Project.", "In that growth, with the Fermi level at the valence-band top, the formation energies, in the order in which the donors would pin it, are −1.98 eV for Ti on Zn (2+), −1.50 eV for interstitial Zn (2+), −1.22 eV for Zn on F (3+), −0.71 eV for the TiF₆ vacancy (2+), −0.20 eV for the F vacancy (+), −0.18 eV for interstitial F (+), −0.42 eV for interstitial Ti (4+), 1.21 eV for Ti on F (5+), 2.66 eV for interstitial Ti (3+, spin 1/2), 3.58 eV for Ti on F (4+, spin 1/2), 2.50 eV for Ti on Zn (+, spin 1/2), 7.72 eV for Ti on F (3+, spin 1), 3.05 eV for F on Ti (+), 12.95 eV for Ti on F (2+, spin 1/2), 8.37 eV for Zn on F (+) and 17.94 eV for Ti on F (+, spin 1). For interstitial Zn (+) and Zn on F (2+) there is only a rough estimate from PBEsol, by which each would pin the Fermi level later. Ti on Zn (2+) has 6 F at 1.88 Å, where Zn had 6 F at 2.01 Å.", "n-type limit: not settled, since a calculation gave no energy for the F vacancy (−), which might pin first. The structures that did settle put it at −0.11 eV or more, counted from the conduction-band bottom into the gap. Only with the Fermi level at that value would the Zn vacancy (2−) cost nothing. This is with chemical potentials, counted from the elements at 0 K, of 0.00 eV for Zn, −2.92 eV for Ti and −3.89 eV for F, in equilibrium with elemental Zn and solid TiF₃ from the Materials Project.", "In that growth, with the Fermi level at the conduction-band bottom, the formation energies, in the order in which the acceptors would pin it, are 0.21 eV for the Zn vacancy (2−), 1.15 eV for Zn on Ti (2−), 0.94 eV for interstitial F (−), 6.96 eV for the Ti vacancy (4−), 9.19 eV for the Ti vacancy (3−, spin 1/2), 11.63 eV for F on Ti (3−), 4.27 eV for Zn on Ti (−, spin 1/2), 14.72 eV for F on Ti (2−, spin 1/2), 9.14 eV for F on Zn (−) and 18.89 eV for F on Ti (−, spin 1). For F on Ti (4−) there is only a rough estimate from PBEsol, by which it would pin the Fermi level later. Around the Zn vacancy (2−), its 6 nearest F (at first 2.01 Å away) move about 0.1 Å outwards.", "F on Zn (+), F on Ti (3+) and F on Ti (2+) are left out, since each doesn't hold that charge here, and takes electrons from the valence band or from distant atoms. Zn on F (−) is left out, since it doesn't hold that charge here, and gives electrons to the conduction band or to distant atoms. F on Zn (3−), F on Zn (2−), F on Ti (5−), Ti on F (−) and Ti on F (3−) are left out, since each gave no energy, so a limit may in truth lie deeper in the gap. Whether a defect holds a charge was tested only in PBEsol or r²SCAN, so a state that is left out might be held with the Fermi level between r²SCAN's band edge and HSE06's. The p-type limit lies beyond r²SCAN's own band edge, so such a state could pin the Fermi level sooner. One of the runs for F on Ti (−, spin 1) gave no usable energy, so a cheaper form may have been missed.", "A self-trapped hole in the perfect crystal, which isn't counted here, costs nothing with the Fermi level 1.22 eV above the valence-band top, so by this method it pins the Fermi level there first.", "The remaining notes are on the crystal's structure and ground state.", "An estimate puts this formula's other structure higher. It rests on a stored DFT result in ABINIT's r²SCAN, shifted by a fit to the scale of our DFT code's r²SCAN. Only the shift depends on a structure that a learned potential relaxed."]}, "run_times": {"this_property": ["Our DFT code, r²SCAN single point (8 atoms, 98 k-points): 4 s on 4 vCPUs (AMD EPYC).", "Our DFT code, HSE06 single point (8 atoms, 4×4×4 k-mesh): 8 s on 16 vCPUs (AMD EPYC).", "Our DFT code, r²SCAN single point with band energies (8 atoms, 6×6×6 k-mesh, bands at 4 k-points): 6 s on 4 vCPUs (Intel Xeon).", "Our DFT code, r²SCAN DFPT Γ-point phonons, permittivity and Born charges with their ground state (8 atoms, 98 k-points, further k-points of its own for the field's response): 15 s on 16 vCPUs (AMD EPYC).", "pydefect, finite-size charge corrections, 83 runs: 1 to 3 s each on 4 vCPUs, summing to 3.1 min.", "Its runs, timed or not, include those on the perfect crystal, and any on an element, but not those behind its hull of competing phases."]}}